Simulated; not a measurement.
{"formula": "MgPt3O8", "space_group": "R-3m", "property": "optical response and colour of a metal", "method": {"name": "r²SCAN+rVV10", "program": "dft", "known_error": "In our tests on 21 metals, its reflectance near 633 nm missed the measured one by 4 percentage points in the median, but by 19 to 28 in copper, TiN and AuAl₂, and in an earlier test by 38 in VN."}, "notes": ["The spectrum is that of independent particles, without local fields or spin–orbit coupling. The free electrons' damping isn't calculated, but taken as 0.1 eV. The transitions between bands are smeared by 0.1 eV, and their lifetimes, which would smooth peaks and dips, are left out.", "A reflectance is a flat surface's at normal incidence, and the colour is that of its mirror reflection in daylight. They and ε are means over polarisations. The film is free-standing and has that mean ε, and the sunlight is AM1.5G. The sphere is far smaller than the wavelength, and a value for a range is a mean over photon energy. The dip is the lowest clear local minimum from 390 to 750 nm, and its place is only rough.", "Local fields would change ε most for light polarised perpendicular to its layers."], "caution": "Some of these results are doubtful; see the notes after them.", "values": {"unscreened_plasma_energy_of_free_electrons_eV": null, "polarisation_of_plasmon_and_onset": "none, as they are those of the mean ε", "lowest_plasmon_eV": null, "interband_onset_eV": null, "reflectance_percent": {"450 nm": 22, "550 nm": 20, "633 nm": 16, "650 nm": 17}, "permittivity_at_633_nm": {"ε1": 4.6, "ε2": 2.1}, "dip_in_reflectance": {"wavelength_nm": 620, "reflectance_percent": 16}, "interband_ε2": {"0.5 eV": 19, "0.75 eV": 6.4, "1 eV": 4.2, "1.25 eV": 4.0, "1.5 eV": 2.7, "2 eV": 1.8, "3 eV": 2.6, "5 eV": 10}, "colour_CIELAB": {"L*": 50, "a*": -3, "b*": -5, "C*": 6}, "sunlight_absorbed_by_an_opaque_piece_percent": 78, "daylight_through_a_10_nm_film_percent": 77, "width_of_hyperbolic_range_eV": 0.0, "absorption_of_a_small_sphere_in_water_um2_per_um3": {"400 to 700 nm": 5.6, "700 to 1350 nm": 6.6}, "mean_interband_ε2_from_800_to_2500_nm": 5.9}, "structure": {"cell": {"a": 6.172, "c": 12.656}, "sites": [["Mg", "3a", 0, 0, 0], ["Pt", "9e", 0.5, 0, 0], ["O", "6c", 0, 0, 0.2558], ["O", "18h", 0.1576, 0.8424, 0.5924]], "relaxed_in": "r²SCAN+rVV10", "starting_structure": "a calculated one from the Alexandria database"}, "ground_state": {"method": "r²SCAN+rVV10", "program": "dft", "energy_above_hull_meV_per_atom": 155, "magnetic_order": "none"}, "notes_on_the_results": {"notes": ["In this method it is a semimetal, whose few free carriers depend on how the Fermi level is smeared. Their plasma energy comes out about 0.6 eV (0.6 across c and 0.4 along c), which is too rough to count as a value, and the plasmon gets none either.", "Up to 8 eV, the mean ε₂ of the transitions between bands has local peaks of 12 at 4.8 eV and 4.7 at 7.5 eV. It is already over 1 at 0.3 eV, the lowest energy that is looked at, so no onset is given.", "At 633 nm, depending on the polarisation, it reflects 18% across c and 11% along c, a contrast of 7 points.", "Between 0.5 and 5 eV, a small sphere of it in water absorbs with its most prominent peak at 0.83 eV, where its cross-section for each volume is 9.8 μm² per μm³ and ε is −0.87 + 5.8i for the polarisation that absorbs most. By 5 eV that cross-section has risen further, to 30. The sphere's plasmon needs ε₁ near −3.5 and a small ε₂.", "From 5.67 eV to 7.79 eV, ε₁ is negative for one polarisation and positive for another, and that is the widest of several such stretches. But to count as hyperbolic it has to be larger in size than ε₂ in both, and no such range is 0.05 eV wide. Within that stretch it comes nearest at 7.01 eV, where ε is −2.0 + 3.6i across c and 2.2 + 4.0i along c.", "The remaining notes are on the crystal's structure and ground state.", "The ground state's bands, in r²SCAN+rVV10, touch or overlap only slightly, and that functional can close a real gap."]}, "run_times": {"this_property": ["r²SCAN+rVV10 single point with independent-particle optics (12 atoms, 7×7×7 k-mesh, 117 bands, k·p interpolation between the k-points): 60 s on 4 vCPUs (AMD EPYC)."]}}